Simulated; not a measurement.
{"formula": "MgPdZn2", "space_group": "Pmmn", "property": "electric field gradients and quadrupole couplings", "method": {"name": "r²SCAN", "program": "our DFT code", "known_error": "In our tests on 74 crystals, 83 quadrupole couplings of various elements lay typically 10% from the measured ones, and within 25% four times in five, though small ones can be far off."}, "notes": ["The gradients are for atoms at rest. Vzz is the tensor's principal value of largest size. A coupling is the size of eQVzz/h, for the isotope's tabulated quadrupole moment Q (Stone, IAEA, INDC(NDS)-0833, 2021).", "The gradient at Pd is what is left of large parts that cancel. In our repeats of gradients over 0.3 × 10²¹ V/m² that passed our other checks, our DFT code's and VASP's sizes differed by over a quarter at 3 of 36 sites of Pd and 12 of 55 of Pt."], "caution": "Some of these results are doubtful; see the notes after them.", "values": {"sites": {"Mg": {"Vzz_1e21_V_per_m2": 0.89, "asymmetry": 0.12, "isotope": "25Mg", "quadrupole_coupling_size_MHz": 4.26, "highest_NQR_line_MHz": 1.27}, "Pd": {"Vzz_1e21_V_per_m2": -2.96, "asymmetry": 0.73, "isotope": "105Pd", "quadrupole_coupling_size_MHz": 47.3, "highest_NQR_line_MHz": 13.1}, "Zn": {"Vzz_1e21_V_per_m2": -1.81, "asymmetry": 0.98, "isotope": "67Zn", "quadrupole_coupling_size_MHz": 5.33, "highest_NQR_line_MHz": 1.41}}}, "structure": {"origin_choice": 2, "cell": {"a": 4.463, "b": 5.447, "c": 4.906}, "sites": [["Mg", "2a", 0.25, 0.25, 0.1367], ["Pd", "2b", 0.25, 0.75, 0.1737], ["Zn", "4e", 0.25, 0.5044, 0.6518]], "relaxed_in": "r²SCAN", "starting_structure": "a calculated one from the Open Quantum Materials Database"}, "ground_state": {"method": "r²SCAN", "program": "our DFT code", "energy_above_hull_meV_per_atom": 36, "magnetic_order": "none"}, "notes_on_the_results": {"notes": ["At Mg and Pd, a coarser mesh of k-points may change the gradient by up to a quarter, or by 0.04 × 10²¹ V/m² where it is small.", "Where the asymmetry is near 1, Vzz's sign and axis say little.", "The remaining notes are on the crystal's structure and ground state.", "Another structure of this formula, one from OQMD in space group I4/mmm, lies 16 meV per atom below the crystal."]}, "run_times": {"this_property": ["Our DFT code, r²SCAN single point with electric field gradients, 2 runs (8 atoms): 10 s (1,440 k-points) and 23 s (3,168 k-points) on 16 vCPUs (AMD EPYC)."]}}